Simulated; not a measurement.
{"formula": "Ag3Au6Al", "space_group": "P2_1/m", "property": "plasma frequency and Fermi velocity", "method": {"name": "r²SCAN", "program": "The DFT code and BoltzTraP2 26.3.1", "known_error": "In our tests on 28 metals, its plasma frequencies missed the measured ones by 13% in the median and were mostly too high, most of all in the magnets Fe and FeSn, at 1.7 and 2.6 times the measured."}, "notes": ["The sums over the Fermi surface are at 300 K, without spin–orbit coupling. The plasma frequency is Drude's, unscreened. All electrons are taken to have one mean free path λ, which isn't calculated. Correlations that make electrons heavier are left out."], "caution": "Some of these results are doubtful; see the notes after them.", "values": {"plasma_frequency_eV": 6.59, "rms_fermi_velocity_1e5_m_per_s": 10.3, "resistivity_times_mean_free_path_1e-16_ohm_m2": 12.2, "lowest_plasma_frequency_eV": 6.09, "highest_plasma_frequency_eV": 7.05, "resistivity_times_mean_free_path_along_best_axis_1e-16_ohm_m2": 10.6, "resistivity_times_mean_free_path_along_worst_axis_1e-16_ohm_m2": 14.4}, "structure": {"cell": {"a": 9.018, "b": 4.147, "c": 9.194, "beta": 92.29}, "sites": [["Ag", "2e", 0.0517, 0.25, 0.4014], ["Ag", "2e", 0.252, 0.25, 0.0162], ["Ag", "2e", 0.8464, 0.25, 0.7901], ["Au", "2e", 0.1505, 0.25, 0.7012], ["Au", "2e", 0.3766, 0.25, 0.3294], ["Au", "2e", 0.5486, 0.25, 0.8889], ["Au", "2e", 0.6554, 0.25, 0.1869], ["Au", "2e", 0.7308, 0.25, 0.4921], ["Au", "2e", 0.9516, 0.25, 0.0972], ["Al", "2e", 0.4355, 0.25, 0.619]], "relaxed_in": "r²SCAN", "starting_structure": "a calculated one from the Alexandria database"}, "ground_state": {"method": "r²SCAN", "program": "dft", "energy_above_hull_meV_per_atom": 14, "magnetic_order": "none"}, "notes_on_the_results": {"notes": ["The plasma frequency is 7.05 eV along b, 6.58 at 17° from [10−1] and 6.09 at 18° from [101], with a root mean square of 6.59. On their own k-mesh, these sums have 0.27 states per eV and atom at the Fermi level.", "The resistivity times λ is 10.6 × 10⁻¹⁶ Ω m² along b, 12.1 at 16° from [10−1] and 14.4 at 17° from [101], with a harmonic mean of 12.2.", "These figures aren't quite converged: between the two densest k-meshes that were used, the lowest, the middle and the highest plasma frequency differ by 0.16, 0.25 and 0.22 eV, and their root mean square by 3%.", "A check of the slopes at some points suggests that the interpolation makes the plasma frequency about 3% too low."]}, "run_times": {"this_property": ["r²SCAN single point with band energies, 36 runs (20 atoms, 140 k-points): from 31 s (bands at 65 k-points) to 2.0 min (bands at 533 k-points) on 16 vCPUs, summing to 45 min.", "BoltzTraP2, band interpolation and Boltzmann transport, 4 runs (20 atoms): from 5 s (7 bands, 65 irreducible k-points) to 16 s (9 bands, 1,219 irreducible k-points) on 4 vCPUs (AMD EPYC), summing to 39 s.", "BoltzTraP2, band interpolation and Boltzmann transport, 2 runs (20 atoms, 9 bands): 36 s (3,376 irreducible k-points) and 4.0 min (9,592 irreducible k-points) on 32 vCPUs.", "Together these used 15 vCPU-hours."]}}